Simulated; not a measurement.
{"formula": "Y2Ir2O7", "space_group": "Fd-3m", "property": "shifts of the vibrations at Γ with pressure", "method": {"name": "harmonic modes at Γ, from force constants by displacements in r²SCAN, in cells with 2% less and more volume, with the shape and atoms relaxed, in the same magnetic order", "program": "The DFT code, with our own scripts for the modes and their slopes", "known_error": "In our only test on a metal, Sb, the slope was nearly twice the measured one, while in 14 insulators without moments, half of 62 measured slopes, all under 10 cm⁻¹ per GPa, were met within 0.4."}, "notes": ["A Grüneisen parameter is −d ln ν/d ln V, and a slope is that times the frequency over the bulk modulus, both at zero pressure and 0 K.", "In our tests, two codes' Grüneisen parameters differed by up to 0.15 for lines above 170 cm⁻¹, and mostly by up to 0.4 for those from 90 to 150, and none under 90 was compared. For a line near 90 cm⁻¹ that pressure softens fast, they were −5.9 and −4.4.", "The k-points can move a metal's low modes far: in our tests a denser mesh raised one by half in one metal, and made a large imaginary one real in another.", "The values leave out spin–orbit coupling.", "The remaining notes are on the crystal's structure and ground state.", "Without a U, r²SCAN can turn an insulating oxide or halide with moments into a metal.", "The magnetic orders were compared without spin–orbit coupling, which is strong on Ir, and can change which is lowest.", "r²SCAN can give a metal moments that are too large, or that the real one lacks, and can choose the wrong order."], "caution": "Some of these results are doubtful; see the notes after them.", "structure": {"origin_choice": 2, "cell": {"a": 10.164}, "sites": [["Y", "16c", 0, 0, 0], ["Ir", "16d", 0.5, 0.5, 0.5], ["O", "8a", 0.125, 0.125, 0.125], ["O", "48f", 0.4128, 0.125, 0.125]], "relaxed_in": "r²SCAN", "starting_structure": "a calculated one from the Materials Project"}, "values": {"highest_mode_slope_cm-1_per_GPa": 5.1, "highest_mode_gruneisen_parameter": 1.65, "least_gruneisen_parameter_of_modes_from_50_cm-1": 0.67, "modes": [{"frequency_cm-1": 90, "symmetry": "T2u", "allowed_in": "neither Raman nor infrared", "gruneisen_parameter": 4.2, "slope_cm-1_per_GPa": 1.7, "kinetic_energy_and_motion": "Y 96%"}, {"frequency_cm-1": 114, "symmetry": "Eu", "allowed_in": "neither Raman nor infrared", "gruneisen_parameter": 1.6, "slope_cm-1_per_GPa": 0.8, "kinetic_energy_and_motion": "Y 57%, Ir 40%"}, {"frequency_cm-1": 121, "symmetry": "T1u", "allowed_in": "infrared", "gruneisen_parameter": 2.9, "slope_cm-1_per_GPa": 1.6, "kinetic_energy_and_motion": "Y 54%, Ir 41%"}, {"frequency_cm-1": 161, "symmetry": "T2u", "allowed_in": "neither Raman nor infrared", "gruneisen_parameter": 1.1, "slope_cm-1_per_GPa": 0.8, "kinetic_energy_and_motion": "Ir 89%"}, {"frequency_cm-1": 177, "symmetry": "T1u", "allowed_in": "infrared", "gruneisen_parameter": 0.85, "slope_cm-1_per_GPa": 0.7, "kinetic_energy_and_motion": "Y 61%, Ir 32%"}, {"frequency_cm-1": 211, "symmetry": "A2u", "allowed_in": "neither Raman nor infrared", "gruneisen_parameter": 2.14, "slope_cm-1_per_GPa": 2.1, "kinetic_energy_and_motion": "Ir 93%"}, {"frequency_cm-1": 215, "symmetry": "Eu", "allowed_in": "neither Raman nor infrared", "gruneisen_parameter": 1.94, "slope_cm-1_per_GPa": 1.9, "kinetic_energy_and_motion": "Ir 47%, Y 43%"}, {"frequency_cm-1": 221, "symmetry": "T1u", "allowed_in": "infrared", "gruneisen_parameter": 1.92, "slope_cm-1_per_GPa": 1.9, "kinetic_energy_and_motion": "Y 45%, Ir 43%"}, {"frequency_cm-1": 232, "symmetry": "T1g", "allowed_in": "neither Raman nor infrared", "gruneisen_parameter": 2.34, "slope_cm-1_per_GPa": 2.5, "kinetic_energy_and_motion": "O 100%"}, {"frequency_cm-1": 310, "symmetry": "T2g", "allowed_in": "Raman", "gruneisen_parameter": 1.88, "slope_cm-1_per_GPa": 2.7, "kinetic_energy_and_motion": "O 100%"}, {"frequency_cm-1": 343, "symmetry": "A2u", "allowed_in": "neither Raman nor infrared", "gruneisen_parameter": 1.17, "slope_cm-1_per_GPa": 1.8, "kinetic_energy_and_motion": "Y 91%"}, {"frequency_cm-1": 344, "symmetry": "T1u", "allowed_in": "infrared", "gruneisen_parameter": 0.77, "slope_cm-1_per_GPa": 1.2, "kinetic_energy_and_motion": "O 90%"}, {"frequency_cm-1": 350, "symmetry": "T2u", "allowed_in": "neither Raman nor infrared", "gruneisen_parameter": 1.41, "slope_cm-1_per_GPa": 2.3, "kinetic_energy_and_motion": "O 96%"}, {"frequency_cm-1": 382, "symmetry": "Eg", "allowed_in": "Raman", "gruneisen_parameter": 1.8, "slope_cm-1_per_GPa": 3.1, "kinetic_energy_and_motion": "O 100%"}, {"frequency_cm-1": 416, "symmetry": "T2g", "allowed_in": "Raman", "gruneisen_parameter": 1.51, "slope_cm-1_per_GPa": 2.9, "kinetic_energy_and_motion": "O 100%"}, {"frequency_cm-1": 416, "symmetry": "T1u", "allowed_in": "infrared", "gruneisen_parameter": 1.84, "slope_cm-1_per_GPa": 3.5, "kinetic_energy_and_motion": "O 85%"}, {"frequency_cm-1": 473, "symmetry": "A2u", "allowed_in": "neither Raman nor infrared", "gruneisen_parameter": 0.67, "slope_cm-1_per_GPa": 1.5, "kinetic_energy_and_motion": "O 91%"}, {"frequency_cm-1": 493, "symmetry": "Eu", "allowed_in": "neither Raman nor infrared", "gruneisen_parameter": 1.13, "slope_cm-1_per_GPa": 2.6, "kinetic_energy_and_motion": "O 87%; stretches Ir–O"}, {"frequency_cm-1": 507, "symmetry": "T1u", "allowed_in": "infrared", "gruneisen_parameter": 1.13, "slope_cm-1_per_GPa": 2.6, "kinetic_energy_and_motion": "O 92%"}, {"frequency_cm-1": 528, "symmetry": "A1g", "allowed_in": "Raman", "gruneisen_parameter": 1.07, "slope_cm-1_per_GPa": 2.6, "kinetic_energy_and_motion": "O 100%"}, {"frequency_cm-1": 560, "symmetry": "T2g", "allowed_in": "Raman", "gruneisen_parameter": 1.27, "slope_cm-1_per_GPa": 3.3, "kinetic_energy_and_motion": "O 100%"}, {"frequency_cm-1": 615, "symmetry": "T1u", "allowed_in": "infrared", "gruneisen_parameter": 1.71, "slope_cm-1_per_GPa": 4.8, "kinetic_energy_and_motion": "O 92%; stretches Ir–O"}, {"frequency_cm-1": 636, "symmetry": "T1g", "allowed_in": "neither Raman nor infrared", "gruneisen_parameter": 1.82, "slope_cm-1_per_GPa": 5.3, "kinetic_energy_and_motion": "O 100%; stretches Ir–O"}, {"frequency_cm-1": 658, "symmetry": "T2u", "allowed_in": "neither Raman nor infrared", "gruneisen_parameter": 1.65, "slope_cm-1_per_GPa": 5.0, "kinetic_energy_and_motion": "O 96%; stretches Ir–O"}, {"frequency_cm-1": 676, "symmetry": "T2g", "allowed_in": "Raman", "gruneisen_parameter": 1.65, "slope_cm-1_per_GPa": 5.1, "kinetic_energy_and_motion": "O 100%; stretches Ir–O"}], "bulk_modulus_GPa": 217}, "ground_state": {"method": "r²SCAN", "program": "dft", "energy_above_hull_meV_per_atom": 0, "magnetic_order": "ferromagnetic"}, "notes_on_the_results": {"notes": ["If it's really a metal, free electrons largely hide the infrared lines.", "A separate calculation of its harmonic spectrum, by frozen waves, found no imaginary mode at its own wavevectors.", "The remaining notes are on the crystal's structure and ground state.", "The Ir ions lie on a symmetry axis and, by a rough count from the net moment, may have their d level partly filled, and no run started from a Jahn–Teller distortion that alternates from ion to ion. So r²SCAN could have missed a gap that needs such a distortion, or an order of the orbitals or charges.", "Spin–orbit coupling takes the ground state's density of states at the Fermi level from 0.25 to 0.39 per eV per atom.", "Spin–orbit coupling takes the ground state's largest spin moment from 0.50 to 0.26 μB."]}, "run_times": {"this_property": ["r²SCAN relaxation in a fixed cell, 3 runs (22 atoms, 7×7×7 k-mesh, spin-polarised): from 9 s (1 step) to 17 s (3 steps) on 16 vCPUs (AMD EPYC), summing to 42 s.", "r²SCAN finite-difference Γ-point phonons with their ground state, 3 runs (22 atoms, 7×7×7 k-mesh, spin-polarised): 5.4 to 7.6 min each on 16 vCPUs (AMD EPYC), summing to 19 min.", "Together these used 5.3 vCPU-hours."]}}